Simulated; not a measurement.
{"formula": "TiNiSb", "space_group": "F-43m", "property": "relaxed structure and ground state", "method": {"name": "revPBE+D3", "program": "dft", "in_general": "The crystal is relaxed with density functional theory in a plane-wave PAW code, using revPBE+D3, with spin. That is revPBE, a GGA functional, with the D3(BJ) correction for dispersion forces. DFT starts from a learned potential's guess (PET-MAD or PET-OMat) where that lies near the starting structure, and from the starting structure too where the guess goes far. A few collinear magnetic orders are tried wherever a moment survives, and the relaxation keeps the starting symmetry unless such an order lowers it. All this is at 0 K, for perfectly ordered crystals, without zero-point energy, spin–orbit coupling or a Hubbard U."}, "structure": {"cell": {"a": 5.835}, "sites": [["Ti", "4a", 0, 0, 0], ["Ni", "4c", 0.25, 0.25, 0.25], ["Sb", "4b", 0.5, 0.5, 0.5]], "relaxed_in": "revPBE+D3", "starting_structure": "a measured one from the Crystallography Open Database", "before_relaxation": {"space_group": "F-43m", "cell": {"a": 5.878}, "sites": [["Ti", "4a", 0, 0, 0], ["Ni", "4c", 0.25, 0.25, 0.25], ["Sb", "4b", 0.5, 0.5, 0.5]]}}, "values": {"volume_Å3_per_atom": 16.56, "density_g_per_cm3": 7.63, "formation_energy_eV_per_atom": -0.536, "band_gap_eV": 0.0, "magnetic_order": "none"}, "measured": ["Measured at an unlisted temperature: a = 5.878 Å (Acta Physica Polonica, A 44, 147, 1973; COD 1539550). The relaxed volume is 2.2% smaller."], "notes_on_the_results": {"notes": ["Relaxed TiNiSb: space group F-43m, 3 atoms in the primitive cell, 16.56 Å³ per atom, 7.63 g/cm³", "Neighbours: Ti has 4 Ni at 2.53 Å and 6 Sb at 2.92 Å. Ni has 4 Ti at 2.53 Å and 4 Sb at 2.53 Å. Sb has 4 Ni at 2.53 Å and 6 Ti at 2.92 Å.", "Formation energy: −0.536 eV per atom, from ω-Ti (space group P6/mmm; revPBE+D3 puts this form 19 meV per atom lower than hcp Ti), ferromagnetic fcc Ni (space group Fm-3m) and rhombohedral Sb (space group R-3m).", "Magnetism: no moments. No lower state came from starting with parallel or opposed spins.", "Band gap (revPBE+D3): none, so it is a metal. The density of states at the Fermi level, averaged over about 0.1 eV, is 1.02 per eV per atom."]}, "run_times": {"this_calculation": ["revPBE+D3 single point, 12 runs: from 1 s (3 atoms, 9×9×9 k-mesh, light settings) to 35 s (6 atoms, 432 k-points, spin-polarised, light settings) on 4 vCPUs, summing to 2.0 min.", "revPBE+D3 relaxation, 2 runs (3 atoms): 12 s (9×9×9 k-mesh, 5 steps) and 28 s (16×16×16 k-mesh, 4 steps) on 4 vCPUs.", "revPBE+D3 single point with band energies (3 atoms, 1,024 k-points, bands at 145 k-points): 8 s on 4 vCPUs (Intel Xeon).", "s-dftd3, D3 dispersion energies at several volumes (3 atoms): 1 s on 4 vCPUs (AMD EPYC).", "Together these used 11 vCPU-minutes."]}}